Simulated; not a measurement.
{"formula": "PbO", "space_group": "Aem2", "property": "refractive index and optical absorption", "method": {"name": "r²SCAN+rVV10 by independent particles, moved to HSE06's gap, without excitons, local fields, phonons or spin–orbit coupling", "program": "dft", "known_error": "In our tests on 54 crystals with direct gaps over 1.2 eV, it missed the refractive index measured below the gap by 3% on average, while Abbe numbers were about a quarter too high, and absorption near the edge was often only half the measured."}, "notes": ["Local fields would lower the index and the absorption most for light polarised perpendicular to its layers. In our tests on four layered semiconductors, that index less the one within the layers was 0.2 to 0.6 too high, so a large birefringence may be half the real one, and a small one many times too small or of the wrong sign. If p, d or f levels of Pb form a band edge, spin–orbit coupling mixes them, which can shrink the spread between polarisations.", "The onsets share the error of HSE06's gap. In our tests on 56 compounds of Tl, Pb or Bi, HSE06 without spin–orbit coupling missed the measured gap by 0.5 eV on average, and was usually too wide.", "Coordinates of k are in the reciprocal axes of the conventional cell.", "The remaining notes are on the crystal's structure and ground state.", "The gap in r²SCAN+rVV10 is typically 20 to 30% too narrow, by our tests.", "With spin–orbit coupling a gap in r²SCAN+rVV10 is usually too narrow, so it needn't be nearer the real one than the gap without."], "caution": "Some of these results are doubtful; see the notes after them.", "values": {"refractive_index_at_long_wavelengths": 2.56, "electronic_permittivity": 6.54, "refractive_index_at_589_nm": 2.77, "refractive_index_at_589_nm_by_polarisation": {"along a": 2.63, "along b": 2.87, "along c": 2.79}, "birefringence_at_long_wavelengths": 0.157, "birefringence_at_589_nm": 0.247, "abbe_number": 8.3, "onset_of_direct_absorption_at_1_per_μm_eV": 2.81, "onset_above_band_gap_eV": 0.25, "onset_of_direct_absorption_at_10_per_μm_eV": 3.14, "direct_absorption_at_589_nm_per_μm": 0, "efficiency_of_an_ideal_solar_cell_0.5_μm_thick_by_direct_absorption_percent": 6.2}, "measured": ["Measured on PbO (litharge, P4/nmm): refractive index 2.665.", "Measured on PbO (P4/nmm): refractive index 2.665 (at 671 nm, in the basal plane).", "Measured on PbO (litharge, P4/nmm): refractive index 2.535 (at 671 nm, along c, lithium line).", "Measured on PbO (litharge, P4/nmm): refractive index 2.67 (average index).", "Measured on PbO (litharge, P4/nmm): refractive index 2.67 (at 670.8 nm, in the basal plane).", "Measured on PbO (P4/nmm): refractive index 2.535 (at 671 nm, along c).", "Measured on PbO (phase not stated): refractive index 2.61 (average).", "Measured on PbO (tetragonal (litharge)): refractive index 2.665 (single crystal, at 670.8 nm, in the basal plane, 298 K).", "Measured on PbO (litharge, tetragonal): refractive index 2.535 (at 671 nm, along c, lithium light).", "Measured on PbO (phase not stated): size of the birefringence 0.13."], "structure": {"cell": {"a": 6.057, "b": 4.871, "c": 5.07}, "sites": [["Pb", "4c", 0.229, 0.25, 0], ["O", "4c", 0.1344, 0.25, 0.4441]], "relaxed_in": "r²SCAN+rVV10", "starting_structure": "a calculated one from the Open Quantum Materials Database"}, "ground_state": {"method": "r²SCAN+rVV10", "program": "dft", "energy_above_hull_meV_per_atom": 36, "magnetic_order": "none"}, "notes_on_the_results": {"notes": ["Every transition is moved up by 0.50 eV, which makes the least direct gap 2.81 eV, as in HSE06. The band gap in HSE06 is 2.56 eV, and without phonons nothing is absorbed between the two.", "The transition across r²SCAN+rVV10's least direct gap, at a point near k = (0.5, 0.37, 0.39), is allowed: its Kane energy 2|p|²/m is 3.41 eV, as a mean over polarisations (0.00 along a, 6.2 along b and 4.0 along c).", "Some polarisation reaches 1 per μm at 2.81 eV, and at 3.19 eV all of them do, a spread of 0.38 eV. By axis, it is first reached at 3.19 eV along a, 2.81 eV along b and 2.81 eV along c.", "Up to 10 eV, the mean ε₂, smoothed by 0.1 eV, has peaks of 10 at 4.7 eV and 6.4 at 7.2 eV.", "Sunlight (AM1.5G) offers 5.5 mA/cm² above the band gap of 2.56 eV, of which a film 500 nm thick on a mirror, with no reflection at its front, absorbs 3.0 by direct transitions. With only the radiative loss of a perfect absorber with that gap, a film's efficiency would be 6.2%.", "Spin–orbit coupling, which is left out, narrows the least direct gap by 0.21 eV, and may move the onsets by as much. The Abbe number would be lower, with the edge so near to blue light.", "The remaining notes are on the crystal's structure and ground state.", "The crystal's relaxation began in space group C2 with 4 atoms in the primitive cell, and ended within 0.03 Å of the higher symmetry of space group Aem2.", "The crystal lies 36 meV per atom above another structure of this formula, a measured one (COD 9012701) in space group P4/nmm."]}, "run_times": {"this_property": ["HSE06 single point with band energies (4 atoms, 128 k-points, bands at 3 k-points): 11 s on 16 vCPUs (AMD EPYC).", "r²SCAN+rVV10 single point with independent-particle optics, 2 runs (4 atoms, 216 k-points): 10 s (1 k-point for the optics, 8 empty bands) and 3.9 min (16 empty bands, k·p interpolation between the k-points) on 4 vCPUs (AMD EPYC).", "Together these used 19 vCPU-minutes."]}}